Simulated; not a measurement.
{"formula": "SrCaZnSb2", "space_group": "Cmc2_1", "property": "Mössbauer parameters", "of": {"nucleus": "121Sb"}, "method": {"name": "r²SCAN+rVV10", "program": "dft", "known_error": "In our tests its isomer shifts missed 16 measured ones by 0.5 mm/s on average, and its quadrupole couplings missed 83 measured ones of various elements, three of them Sb's, by 10% in the median."}, "notes": ["The parameters are for atoms at rest. Velocities are for the γ ray of 37.13 keV. The coupling is eQVzz, for the ground level's tabulated quadrupole moment Q of −543 mb (Stone, IAEA, INDC(NDS)-0833, 2021). A site's number counts its element's sites in the structure's order.", "The isomer shift is against InSb, from the density at the nucleus by a straight line that is fitted to the measured shifts of 16 sites. In our tests that line put InSb itself at +0.47 mm/s, and not at zero. How well it ranks similar crystals hasn't been tested.", "Spin–orbit coupling is left out, which can move the gradients at and beside Sb. In our tests it moved some heavy elements' by next to nothing, and Bi's in Bi₂Se₃ by over half.", "Where the asymmetry is near 1, the signs and Vzz's axis say little.", "The remaining notes are on the crystal's structure and ground state.", "With spin–orbit coupling a gap in r²SCAN+rVV10 is usually too narrow, so it needn't be nearer the real one than the gap without."], "caution": "The crystal's structure or ground state is in some doubt; see the notes after the results.", "structure": {"cell": {"a": 4.585, "b": 17.621, "c": 7.234}, "sites": [["Sr", "4a", 0, 0.202, 0], ["Ca", "4a", 0, 0.0168, 0.282], ["Zn", "4a", 0, 0.41, 0.1233], ["Sb", "4a", 0, 0.1629, 0.5261], ["Sb", "4a", 0, 0.4365, 0.5027]], "relaxed_in": "r²SCAN+rVV10", "starting_structure": "a calculated one from the Open Quantum Materials Database"}, "values": {"sites": {"Sb1": {"isomer_shift_mm_per_s": 1.26, "quadrupole_coupling_mm_per_s": 6.82, "Vzz_1e21_V_per_m2": -15.6, "asymmetry": 0.52, "Vzz_axis": "at 84° to its shortest bond (to Zn)"}, "Sb2": {"isomer_shift_mm_per_s": 1.23, "quadrupole_coupling_mm_per_s": -7.02, "Vzz_1e21_V_per_m2": 16.0, "asymmetry": 0.81, "Vzz_axis": "at 37° to its shortest bond (to Zn)"}}, "mean_isomer_shift_mm_per_s": 1.24}, "ground_state": {"method": "r²SCAN+rVV10", "program": "dft", "energy_above_hull_meV_per_atom": 0, "magnetic_order": "none"}, "notes_on_the_results": {"notes": ["By Löwdin's projections, Sb1's valence shell holds 1.59 s and 4.27 p electrons, of which the p orbital along the axis of Vzz holds 1.48 electrons, and the two across it 1.39 each on average; Sb2's valence shell holds 1.57 s and 4.24 p electrons, of which the p orbital along the axis of Vzz holds 1.36 electrons, and the two across it 1.44 each on average. These counts move charge from anions to cations, so they compare only between sites with like neighbours, and to about 0.03 electron. In our tests an imbalance of under 0.2 electron followed the gradient poorly. In a few test crystals an s electron was worth about −19 mm/s of shift, and a p electron +1.", "The remaining notes are on the crystal's structure and ground state.", "In r²SCAN+rVV10, a gap as narrow as this crystal's is often half the real one, or less."]}, "run_times": {"this_property": ["r²SCAN+rVV10 single point with electric field gradients (10 atoms, 160 k-points): 37 s on 4 vCPUs (AMD EPYC).", "r²SCAN+rVV10 single point (10 atoms, 160 k-points): 45 s on 4 vCPUs (AMD EPYC).", "Together these used 5.5 vCPU-minutes."]}}